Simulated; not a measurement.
{"formula": "La5Mg4Ag4", "space_group": "I4/m", "property": "orbital make-up of the electronic states", "method": {"name": "r²SCAN, with Löwdin's projections of the states", "program": "our DFT code", "known_error": "In our tests on 61 crystals, our DFT code and VASP agreed within 0.05 eV on a centre and 1 point on a share nine times in ten, but another choice of orbitals often changes a share by 10 to 60% of itself, and typically moves a centre by 0.1 eV, or by 0.3 for an early metal's d and 0.7 for a metal's p."}, "notes": ["Our DFT code projects the states on free atoms' orbitals, made orthogonal by Löwdin's method, and our own script averages over energy, so counts and shares are approximate.", "A shell's centre is the mean energy of the middle 80% of its filled states, over all its element's atoms, and its marks are the means around their 10% and 90% points. Its count includes its share of the bonds, so a formally empty shell has one too.", "Energies are from the Fermi level, and states are counted down to −12 eV, or −17 for La 5d. A shell may have gaps between its marks, so its centre is a mean and needn't be a level. Weight in a distant band can pull a mark far out, and the centre too.", "Densities of states are of both spins, and are converged to about 5%, except beside narrow peaks and in dips. Those at the Fermi level are averaged over about 0.1 eV, so beside a steep edge they take in its tail.", "The rest of the states lies in shells that aren't named, such as most elements' outer s, or in no orbital, as between the atoms. Most metals' empty p shells aren't projected on, so their neighbours' counts and shares take in part of that weight.", "The d shell of La is wide enough to take in part of the neighbours' states, so its weight in the filled states and at the Fermi level can be too high.", "The f shell of La is empty in the free atom, so its count is mixed in from other states, and its weight in the filled states and at the Fermi level depends much on the projection."], "values": {"filled_shells": {"La 5d": {"electrons_per_atom": 2.4, "centre_eV": -1.27, "lower_mark_eV": -4.2, "upper_mark_eV": -0.1}, "La 4f": {"electrons_per_atom": 0.1, "centre_eV": -1.18, "lower_mark_eV": -4.9, "upper_mark_eV": -0.1}, "Ag 4d": {"electrons_per_atom": 9.8, "centre_eV": -5.18, "lower_mark_eV": -5.4, "upper_mark_eV": -5.0}}, "states_at_the_fermi_level_per_eV_per_atom": 1.01, "mean_states_per_eV_per_atom_in_ranges_from_the_fermi_level": {"−1.5 to 0 eV": 0.66, "−0.3 to 0 eV": 0.95, "0 to 0.3 eV": 0.88, "0 to 1.5 eV": 1.02}, "shares_at_the_fermi_level_percent": {"La 5d": 66, "La 4f": 6, "Ag 4d": 2, "the rest": 27}, "states_at_the_fermi_level_per_eV_per_atom_of_its_element": {"La 5d": 1.73, "La 4f": 0.15, "Ag 4d": 0.058}}, "structure": {"cell": {"a": 12.041, "c": 4.884}, "sites": [["La", "2a", 0, 0, 0], ["La", "8h", 0.2949, 0.3732, 0], ["Mg", "8h", 0.1005, 0.5798, 0], ["Ag", "8h", 0.0637, 0.2592, 0]], "relaxed_in": "r²SCAN", "starting_structure": "a calculated one from the Alexandria database"}, "ground_state": {"method": "r²SCAN", "program": "our DFT code", "energy_above_hull_meV_per_atom": 47, "magnetic_order": "none"}, "notes_on_the_results": {"notes": ["Within 1.5 eV of the Fermi level the density of states, per eV and atom and averaged over about 0.1 eV, is highest (1.36) at +1.20 eV. Within 1.5 eV of the Fermi level it is lowest (0.36) at −1.40 eV."]}, "run_times": {"this_property": ["Our DFT code, r²SCAN single point with density of states (13 atoms, 8×8×8 k-mesh, 15×15×15 k-mesh for the density of states): 90 s on 16 vCPUs (AMD EPYC)."]}}